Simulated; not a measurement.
{"formula": "CuBeAsO4", "space_group": "I-4", "property": "orbital make-up of the electronic states", "method": {"name": "r²SCAN, with Löwdin's projections of the states", "program": "our DFT code", "known_error": "In our tests on 61 crystals, our DFT code and VASP agreed within 0.05 eV on a centre and 1 point on a share nine times in ten, but another choice of orbitals often changes a share by 10 to 60% of itself, and typically moves a centre by 0.1 eV, or by 0.3 for an early metal's d and 0.7 for a metal's p."}, "notes": ["Our DFT code projects the states on free atoms' orbitals, made orthogonal by Löwdin's method, and our own script averages over energy, so counts and shares are approximate.", "A shell's centre is the mean energy of the middle 80% of its filled states, over all its element's atoms, and its marks are the means around their 10% and 90% points. Its count includes its share of the bonds, so a formally empty shell has one too.", "What a shell has below the lowest energy that is counted, as in the 2s bands of N, O and F, is left out, so its count can be short.", "Energies are from the valence-band top, and states are counted down to −12 eV, or −17 for As 4s. A shell may have gaps between its marks, so its centre is a mean and needn't be a level. Weight in a distant band can pull a mark far out, and the centre too.", "The shares of the highest filled and the lowest empty state are means over any states that are degenerate with them. Those within 0.3 eV can differ, since a flatter band nearby can outweigh that state.", "The remaining notes are on the crystal's structure and ground state.", "r²SCAN binds monovalent Cu in oxides too weakly against divalent Cu and the metal, by about 0.1 eV for each Cu atom in our test against measurement. So it makes Cu₂O unstable against CuO and Cu, though the real one is stable.", "r²SCAN puts Cu's and Ag's filled d levels too high, so such a compound's gap is typically 0.8 to 1.5 eV too narrow, and can close."], "caution": "Some of these results are doubtful; see the notes after them.", "structure": {"cell": {"a": 4.578, "c": 7.444}, "sites": [["Cu", "2a", 0, 0, 0], ["Be", "2c", 0, 0.5, 0.25], ["As", "2b", 0, 0, 0.5], ["O", "8g", 0.1673, 0.2592, 0.3737]], "relaxed_in": "r²SCAN", "starting_structure": "a calculated one from the Alexandria database"}, "values": {"filled_shells": {"Cu 3d": {"electrons_per_atom": 9.8, "centre_eV": -0.67, "lower_mark_eV": -1.8, "upper_mark_eV": -0.1}, "As 4s": {"electrons_per_atom": 0.6, "centre_eV": -12.11, "lower_mark_eV": -12.3, "upper_mark_eV": -9.8}, "As 4p": {"electrons_per_atom": 1.2, "centre_eV": -8.34, "lower_mark_eV": -9.2, "upper_mark_eV": -5.6}, "O 2p": {"electrons_per_atom": 4.8, "centre_eV": -5.93, "lower_mark_eV": -8.7, "upper_mark_eV": -4.2}}, "shares_within_0.3_eV_of_the_valence_band_top_percent": {"Cu 3d": 86, "O 2p": 10, "the rest": 3}, "shares_within_0.3_eV_of_the_conduction_band_bottom_percent": {"As 4s": 14, "O 2p": 14, "Cu 3d": 7, "the rest": 65}, "shares_of_the_highest_filled_state_percent": {"Cu 3d": 85, "O 2p": 13, "the rest": 2}, "shares_of_the_lowest_empty_state_percent": {"As 4s": 14, "O 2p": 11, "Cu 3d": 9, "the rest": 66}}, "ground_state": {"method": "r²SCAN", "program": "our DFT code", "energy_above_hull_meV_per_atom": 51, "magnetic_order": "none"}, "notes_on_the_results": {"notes": ["The rest of the states lies in shells that aren't named, such as most elements' outer s, or in no orbital, as between the atoms. At the conduction-band bottom it is so large that the named shells are a poor description. Most metals' empty p shells aren't projected on, so their neighbours' counts and shares take in part of that weight."]}, "run_times": {"this_property": ["Our DFT code, r²SCAN single point with density of states (7 atoms, 8×8×8 k-mesh, 15×15×15 k-mesh for the density of states): 26 s on 16 vCPUs (Intel Xeon)."]}}